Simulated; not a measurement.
{"formula": "RbAc2AgS4", "space_group": "Cmcm", "property": "orbital make-up of the electronic states", "method": {"name": "r²SCAN+rVV10, with Löwdin's projections of the states", "program": "our DFT code", "known_error": "In our tests on 61 crystals, our DFT code and VASP agreed within 0.05 eV on a centre and 1 point on a share nine times in ten, but another choice of orbitals often changes a share by 10 to 60% of itself, and typically moves a centre by 0.1 eV, or by 0.3 for an early metal's d and 0.7 for a metal's p."}, "notes": ["Our DFT code projects the states on free atoms' orbitals, made orthogonal by Löwdin's method, and our own script averages over energy, so counts and shares are approximate.", "A shell's centre is the mean energy of the middle 80% of its filled states, over all its element's atoms, and its marks are the means around their 10% and 90% points. Its count includes its share of the bonds, so a formally empty shell has one too.", "Energies are from the valence-band top, and states are counted down to −12 eV, or −17 for Rb 4p, Ac 6d and S 3p. A shell may have gaps between its marks, so its centre is a mean and needn't be a level. Weight in a distant band can pull a mark far out, and the centre too.", "The shares of the highest filled and the lowest empty state are means over any states that are degenerate with them. Those within 0.3 eV can differ, since a flatter band nearby can outweigh that state.", "The rest of the states lies in shells that aren't named, such as most elements' outer s, or in no orbital, as between the atoms. Most metals' empty p shells aren't projected on, so their neighbours' counts and shares take in part of that weight.", "The d shell of Ac is wide enough to take in part of the neighbours' states, so its weight in the filled states can be too high.", "The f shell of Ac is empty in the free atom, so its count is mixed in from other states, and its weight in the filled states depends much on the projection.", "r²SCAN puts the empty f levels of Ac too low, so their share of the lowest empty states can be too high.", "These states are calculated without spin–orbit coupling, which would split Rb 4p.", "The remaining notes are on the crystal's structure and ground state.", "r²SCAN+rVV10 puts Cu's and Ag's filled d levels too high, so such a compound's gap is typically 0.6 to 1.1 eV too narrow, and can close."], "structure": {"cell": {"a": 4.354, "b": 14.51, "c": 14.858}, "sites": [["Rb", "4c", 0, 0.1115, 0.25], ["Ag", "4c", 0, 0.8397, 0.25], ["Ac", "8f", 0, 0.3672, 0.0633], ["S", "4a", 0, 0, 0], ["S", "4c", 0, 0.4364, 0.25], ["S", "8f", 0, 0.2635, 0.6097]], "relaxed_in": "r²SCAN+rVV10", "starting_structure": "a calculated one from the Alexandria database"}, "values": {"filled_shells": {"Rb 4p": {"electrons_per_atom": 6.0, "centre_eV": -10.08, "lower_mark_eV": -10.3, "upper_mark_eV": -10.0}, "Ag 4d": {"electrons_per_atom": 9.8, "centre_eV": -3.19, "lower_mark_eV": -3.9, "upper_mark_eV": -1.0}, "Ac 6d": {"electrons_per_atom": 1.8, "centre_eV": null, "lower_mark_eV": null, "upper_mark_eV": -1.1}, "Ac 5f": {"electrons_per_atom": 0.5, "centre_eV": -2.36, "lower_mark_eV": -10.4, "upper_mark_eV": -0.4}, "S 3p": {"electrons_per_atom": 4.8, "centre_eV": -1.7, "lower_mark_eV": -3.6, "upper_mark_eV": -0.5}}, "shares_within_0.3_eV_of_the_valence_band_top_percent": {"S 3p": 68, "Ag 4d": 21, "Ac 5f": 5, "Ac 6d": 3, "the rest": 3}, "shares_within_0.3_eV_of_the_conduction_band_bottom_percent": {"Ac 6d": 80, "S 3p": 7, "Ac 5f": 4, "Ag 4d": 1, "the rest": 8}, "shares_of_the_highest_filled_state_percent": {"S 3p": 66, "Ag 4d": 24, "Ac 5f": 5, "Ac 6d": 3, "the rest": 2}, "shares_of_the_lowest_empty_state_percent": {"Ac 6d": 80, "S 3p": 7, "Ac 5f": 2, "Ag 4d": 1, "the rest": 9}}, "ground_state": {"method": "r²SCAN+rVV10", "program": "our DFT code", "energy_above_hull_meV_per_atom": 19, "magnetic_order": "none"}, "notes_on_the_results": {"notes": ["Part of Ac 6d lies far down, among the s bands, which pull its lower mark down to −11.7 eV, and can pull its centre too, which comes out at −3.50 eV, so neither is given as a value.", "The highest energy at which Rb 4p holds most of the states is −9.94 eV, and the next band begins 5.90 eV above that."]}, "run_times": {"this_property": ["Our DFT code, r²SCAN+rVV10 single point with density of states (16 atoms, 108 k-points, 676-point k-mesh for the density of states): 46 s on 16 vCPUs (AMD EPYC)."]}}